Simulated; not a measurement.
{"formula": "SiC", "space_group": "P6_3mc", "property": "point defect", "of": {"defect": "Zn on C's site", "site": ["C", "2b", "1/3", "2/3", 0.4381]}, "method": {"name": "r²SCAN supercell at one k-point, searched from several starting structures in PBEsol, corrected for its size, and set against HSE06's band edges, with the energies of the states that are stable or nearly so from a larger supercell of 184 atoms", "program": "VASP 6.6.1, with our DFT code for the band edges and the permittivity, and pydefect 0.10.1 for the correction", "known_error": "This sort of defect wasn't checked systematically, but donors' levels deeper than 0.1 eV were 0.4 eV from measured ones on average, and anion vacancies' 0.6 eV; formation energies were 0.5 eV off for Schottky and Frenkel pairs, nearly all in halides, and a like calculation of neutral oxygen vacancies was 0.8 eV off; those tests had no larger supercell."}, "notes": ["The remaining notes are on the crystal's structure and ground state.", "A crystal with this formula and space group has been made, but this one began from another, predicted structure, and needn't have the same arrangement of atoms.", "The gap in r²SCAN is typically 20 to 30% too narrow, by our tests."], "structure": {"cell": {"a": 3.078, "c": 10.076}, "sites": [["Si", "2a", 0, 0, 0], ["Si", "2b", "1/3", "2/3", 0.2501], ["C", "2a", 0, 0, 0.1874], ["C", "2b", "1/3", "2/3", 0.4381]], "relaxed_in": "r²SCAN", "starting_structure": "a calculated one from the Alexandria database"}, "values": {"host_band_gap_eV": 3.14, "stable_charges": [4, 3, 2, 1, 0, -1, -2], "further_charges_may_be_stable": true, "transition_levels": [{"charges": "+4/+3", "above_valence_band_eV": 0.26, "below_conduction_band_eV": 2.88}, {"charges": "+3/+2", "above_valence_band_eV": 0.64, "below_conduction_band_eV": 2.51}, {"charges": "+2/+1", "above_valence_band_eV": 1.0, "below_conduction_band_eV": 2.14}, {"charges": "+1/0", "above_valence_band_eV": 1.73, "below_conduction_band_eV": 1.41}, {"charges": "0/-1", "above_valence_band_eV": 2.38, "below_conduction_band_eV": 0.76}, {"charges": "-1/-2", "above_valence_band_eV": 2.88, "below_conduction_band_eV": 0.26}], "formation_energy_with_fermi_level_at_valence_band_top_eV": {"+4": 3.15, "+3": 3.41, "+2": 4.04, "+1": 5.05, "0": 6.78, "-1": 9.16, "-2": 12.05}, "formation_energy_with_fermi_level_in_mid_gap_eV": 6.62, "growth_for_these_energies": {"favours_the_defect": "most", "chemical_potentials_from_elements_at_0_K_eV": {"Zn": 0.0, "C": -0.6}, "in_equilibrium_with": ["elemental Si", "elemental Zn"]}, "unpaired_electrons": {"+4": 0, "+3": 1, "+2": null, "+1": null, "0": null, "-1": 1, "-2": 0}, "capture_of_a_carrier": {"charge_before": 0, "captures": "hole", "zero_phonon_line_eV": 1.73, "relaxation_energy_eV": 0.34, "mean_phonon_energy_meV": 79, "huang_rhys_factor": 4.3, "classical_barrier_to_nonradiative_capture_eV": 1.39, "emission_peak_if_radiative_eV": 1.39, "emission_width_at_300_K_eV": 0.41}}, "ground_state": {"method": "r²SCAN", "program": "our DFT code", "energy_above_hull_meV_per_atom": 0, "magnetic_order": "none"}, "notes_on_the_results": {"notes": ["Charges from +4 to −2 were calculated, in a supercell of 96 atoms whose images lie 10.1 Å apart. There, at one mean-value k-point, away from Γ, VASP relaxed 66 defect structures with PBEsol, and then, with r²SCAN, the best at each charge that the defect held. A relaxation stops, often at its first step in the second functional, once it is predicted to gain under 4 meV more in the first or 8 meV in the second, and that gain is counted. One that runs out of steps may have up to 50 meV left. The size correction (after Kumagai and Oba) uses a static permittivity of 9.8 to 10.4 by axis. Each of two sites of C had its own search through the charges. The numbers here are for the site C2, on which the defect costs least in r²SCAN, to within 0.05 eV, at a charge of 0.", "Aligned by the mean electrostatic potential, HSE06's valence-band top lies 0.49 eV below r²SCAN's, and its conduction-band bottom 0.04 eV above r²SCAN's, whose gap is 2.61 eV with the supercell's settings. Unless it is said below, a deep level stays put while those edges move, so its depth changes by that edge's shift.", "With r²SCAN, VASP also relaxed the states that are stable or nearly so in a larger supercell, of 184 atoms whose images lie 13.0 Å apart, and corrected them likewise. That changed their energies by −0.19 eV at +4, −0.17 eV at +3, −0.03 eV at +2, −0.05 eV at +1, −0.03 eV at 0, +0.04 eV at −1 and −0.05 eV at −2. The results include those changes, while the structures, the relaxation that follows a capture and any other state's energy are the first cell's. Counting from the valence-band top, the first cell alone gave (+4/+3) at 0.23 eV; (+3/+2) at 0.50 eV; (+2/+1) at 1.03 eV; (+1/0) at 1.71 eV; (0/−1) at 2.32 eV; (−1/−2) at 2.98 eV. A still larger cell might move (+3/+2) by up to as much again, either way.", "At a charge of −2, it has 4 Si at 2.08 Å, where C had 4 Si at 1.89 Å. At a charge of −1, with one unpaired electron and 62% of the atoms' spin on one Zn and two Si, it has 4 Si at 2.10 to 2.13 Å, where C had 4 Si at 1.89 Å. At a charge of 0, with two unpaired electrons and 31% of the atoms' spin on one Zn, it has 4 Si at 2.12 to 2.18 Å, where C had 4 Si at 1.89 Å. At a charge of +1, with three unpaired electrons and 31% of the atoms' spin on one Zn, it has 4 Si at 2.20 Å, where C had 4 Si at 1.89 Å. At a charge of +2, with two unpaired electrons and 31% of the atoms' spin on one Zn, it has 4 Si at 2.20 to 2.27 Å, where C had 4 Si at 1.89 Å.", "At a charge of 0 the defect can capture a hole from the valence-band top, which frees 1.73 eV. The atoms then move, by 0.9 amu^½ Å in mass-weighted distance, and give 0.34 eV to phonons, so the emission peaks at 1.39 eV. Of that relaxation, 0.09 eV is the correction for the cell's size, mostly for the ions' polarisation beyond it. The motion and its forces are only those within the cell. By the forces that set off that motion, the phonons' mean energy is 79 meV, and so the Huang–Rhys factor is 4.3. That makes the band 0.39 eV wide at half its height in the cold, and 0.41 eV at 300 K. The two states' parabolas cross 1.4 eV up, which is the classical barrier to capture without light. Any error in HSE06's gap passes into these energies. Stiff modes rule the phonons' mean energy, so the Huang–Rhys factor is a lower bound. In our tests in GaN, this method's emission peaks were 0.15 to 0.9 eV too low.", "The spin isn't settled, since in the first supercell, with no unpaired electrons the charge of +2 lies only about 0.08 eV higher than with two; and with one unpaired electron the charge of +1 lies only about 0.08 eV higher than with three; and with no unpaired electrons the charge of 0 lies only about 0.08 eV higher than with two. That near the valence-band top, and at so high a charge, (+4/+3) may not lie in the gap at all, given the error of the correction for the cell's size. That near the conduction-band bottom, and at so high a charge, (−1/−2) may not lie in the gap at all, given the error of the correction for the cell's size.", "The levels on the other site are only for information, and are from r²SCAN's energies in the first supercell, counted from HSE06's valence-band top. On C1 it costs 0.06 eV less in mid-gap, and has (+4/+3) at 0.35 eV; (+3/+2) at 0.78 eV; (+2/+1) at 1.01 eV; (+1/0) at 1.79 eV; (0/−1) at 2.32 eV; (−1/−2) at 2.91 eV.", "The size correction reaches 3.0 eV in the first supercell, so the energy at a charge of +4 and +3 is less sure. The level (+4/+3) lies inside r²SCAN's own valence band, and would leave the gap if it moved with that edge to HSE06's. Its structure at a charge of +4 and +3 isn't described here, and may differ by bonds that are broken or made. No charge more positive than +4 was calculated, though it may reach one, so a level may be missing, and the formation energy too high. Each charge's spin was chosen at a k-point that splits degenerate levels, and in PBEsol unless another came close there, so a higher one may be the true one. Only the nearest neighbours are listed, so longer bonds may be left out. An element's sites are numbered in the order in which the structure lists them. HSE06 often makes so wide a gap too narrow, by a few tenths of an eV or, in the widest, by over 2 eV, so levels may lie further from one edge or both than is given, and one just inside the true gap may be missed. The edges' error also passes into the formation energies of charged states, and of those with a shallow or localised carrier.", "The functionals r²SCAN, HSE06 and DD-RSH-CAM agree that this defect can turn positive (a donor level) or negative (an acceptor level), and that it is stable at a charge of +4, +3, +2, +1, 0, −1 and −2. A level counts here however deep it is, and needn't dope the crystal. Further charges may be stable in each. Of the levels that can be compared, (+4/+3) differs most: r²SCAN, HSE06 and DD-RSH-CAM put it 8%, 11% and 14% of the way up their gaps, and differ by 6% of the gap. These results aren't independent: each hybrid starts from r²SCAN's structures and spins and tries no other charge, and r²SCAN takes HSE06's band edges.", "Across a series of dopants on C's site in this crystal, r²SCAN, HSE06 and DD-RSH-CAM mostly agree on the trend of the levels that all three give as values. Among 26 dopants, 612 pairs of those levels have the same charges and lie at least 5% of the gap apart in some functional, and all three put 551 of these pairs in the same order. That leaves out any level that one of them doesn't settle, on which they may agree less. On whether a dopant can turn positive, negative, both or neither anywhere in the gap, they agree for 20 of the 24 whose stable charges all three give."]}, "run_times": {"this_property": ["Our DFT code, r²SCAN single point (8 atoms, 192 k-points): 10 s on 4 vCPUs (Intel Xeon).", "Our DFT code, HSE06 single point with band energies (8 atoms, 192 k-points, bands at 2 k-points): 10 s on 16 vCPUs (Intel Xeon).", "Our DFT code, r²SCAN single point with band energies (8 atoms, 300 k-points, bands at 4 k-points): 7 s on 4 vCPUs (Intel Xeon).", "Our DFT code, r²SCAN DFPT Γ-point phonons, permittivity and Born charges with their ground state (8 atoms, 192 k-points, further k-points of its own for the field's response): 13 s on 16 vCPUs (Intel Xeon).", "pydefect, finite-size charge corrections, 76 runs: 2 to 4 s each on 4 vCPUs (AMD EPYC), summing to 3.3 min.", "Its runs, timed or not, include those on the perfect crystal, and any on an element, but not those behind its hull of competing phases."]}}